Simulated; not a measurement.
{"formula": "Ca2AuZn5", "space_group": "Cmcm", "property": "plasma frequency and Fermi velocity", "method": {"name": "r²SCAN", "program": "The DFT code and BoltzTraP2 26.3.1", "known_error": "In our tests on 28 metals, its plasma frequencies missed the measured ones by 13% in the median and were mostly too high, most of all in the magnets Fe and FeSn, at 1.7 and 2.6 times the measured."}, "notes": ["BoltzTraP2 interpolated the bands from 2100 irreducible k-points. The sums over the Fermi surface are at 300 K, without spin–orbit coupling. The plasma frequency is Drude's, unscreened. All electrons are taken to have one mean free path λ, which isn't calculated. Correlations that make electrons heavier are left out."], "values": {"plasma_frequency_eV": 4.34, "rms_fermi_velocity_1e5_m_per_s": 5.76, "resistivity_times_mean_free_path_1e-16_ohm_m2": 16.4, "lowest_plasma_frequency_eV": 3.44, "highest_plasma_frequency_eV": 4.74, "resistivity_times_mean_free_path_along_best_axis_1e-16_ohm_m2": 14.0, "resistivity_times_mean_free_path_along_worst_axis_1e-16_ohm_m2": 24.2}, "structure": {"cell": {"a": 4.322, "b": 16.119, "c": 9.009}, "sites": [["Ca", "4a", 0, 0, 0], ["Ca", "4c", 0, 0.1967, 0.25], ["Au", "4c", 0, 0.556, 0.25], ["Zn", "4c", 0, 0.3956, 0.25], ["Zn", "8f", 0, 0.1846, 0.6118], ["Zn", "8f", 0, 0.344, 0.5188]], "relaxed_in": "r²SCAN", "starting_structure": "a calculated one from the Alexandria database"}, "ground_state": {"method": "r²SCAN", "program": "dft", "energy_above_hull_meV_per_atom": 28, "magnetic_order": "none"}, "notes_on_the_results": {"notes": ["The plasma frequency is 4.74 eV along a, 4.73 along c and 3.44 along b, with a root mean square of 4.34. On their own k-mesh, these sums have 0.43 states per eV and atom at the Fermi level.", "The resistivity times λ is 14.0 × 10⁻¹⁶ Ω m² along a, 14.2 along c and 24.2 along b, with a harmonic mean of 16.4."]}, "run_times": {"this_property": ["r²SCAN single point with band energies, 10 runs (16 atoms, 160 k-points): from 17 s (bands at 64 k-points) to 67 s (bands at 1,050 k-points) on 16 vCPUs (AMD EPYC), summing to 6.0 min.", "BoltzTraP2, band interpolation and Boltzmann transport, 5 runs (16 atoms, 10 bands): from 3 s (64 irreducible k-points) to 31 s (2,100 irreducible k-points) on 4 vCPUs (AMD EPYC), summing to 54 s.", "Together these used 1.7 vCPU-hours."]}}